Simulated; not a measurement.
{"formula": "PaPuCl5", "space_group": "P2_1/m", "property": "refractive index and optical absorption", "method": {"name": "r²SCAN+rVV10 by independent particles, moved to HSE06's gap, without excitons, local fields, phonons or spin–orbit coupling", "program": "dft", "known_error": "We have no test on magnets, and in our tests on 54 other crystals with direct gaps over 1.2 eV, it missed the refractive index measured below the gap by 3% on average."}, "notes": ["Spin–orbit coupling, which is left out, splits a partly filled f shell, and may change the gap and this spectrum markedly.", "The onsets share the error of HSE06's gap. We have no test on such magnets, and in our tests on four magnetic dioxides of actinides HSE06 missed the measured gap by 0.3 eV on average.", "The remaining notes are on the crystal's structure and ground state.", "Few compounds of Pa have been made, so a missing competing phase is likelier than usual.", "A partly filled 5f shell has several states in r²SCAN, and a calculation can end in one that is up to 0.1 eV per atom above the lowest, with another gap and another ranking of the magnetic orders.", "The ground state's moments on protactinium and plutonium are the spins alone, without the orbital moments that spin–orbit coupling brings. The real moments on protactinium and plutonium, and their order, may be quite different, or they may vanish.", "The ground state's two gaps alone don't show whether spin–orbit coupling has inverted the bands.", "r²SCAN+rVV10 can choose the wrong magnetic order, or give one to a crystal that really has none."], "caution": "Some of these results are doubtful; see the notes after them.", "values": {"refractive_index_at_long_wavelengths": 2.88, "electronic_permittivity": 8.6, "refractive_index_at_589_nm": 1.91, "refractive_index_at_589_nm_by_polarisation": {"along b": 1.7, "at 25° from a": 2.01, "at 26° from c": 2.02}, "birefringence_at_long_wavelengths": 1.224, "birefringence_at_589_nm": 0.321, "abbe_number": null, "onset_of_direct_absorption_at_1_per_μm_eV": 0.68, "onset_above_band_gap_eV": 0.0, "onset_of_direct_absorption_at_10_per_μm_eV": 0.88, "direct_absorption_at_589_nm_per_μm": 7.2, "efficiency_of_an_ideal_solar_cell_0.5_μm_thick_by_direct_absorption_percent": 22.7}, "structure": {"cell": {"a": 7.415, "b": 3.927, "c": 12.46, "beta": 88.96}, "sites": [["Pa", "2e", 0.0782, 0.25, 0.1646], ["Pu", "2e", 0.5813, 0.25, 0.6609], ["Cl", "2e", 0.1702, 0.25, 0.7729], ["Cl", "2e", 0.1424, 0.25, 0.3829], ["Cl", "2e", 0.4533, 0.25, 0.172], ["Cl", "2e", 0.6464, 0.25, 0.4298], ["Cl", "2e", 0.8135, 0.25, 0.9912]], "relaxed_in": "r²SCAN+rVV10", "starting_structure": "a calculated one from the Alexandria database"}, "ground_state": {"method": "r²SCAN+rVV10", "program": "dft", "energy_above_hull_meV_per_atom": 46, "magnetic_order": "ferromagnetic", "kind_of_order_is_decided_in_this_method": false}, "notes_on_the_results": {"notes": ["Every transition is moved up by 0.36 eV, which makes the least direct gap 0.68 eV, as in HSE06. That is also its band gap.", "The transition across r²SCAN+rVV10's least direct gap, at Γ, is weak: its Kane energy 2|p|²/m is 0.07 eV, as a mean over polarisations. That is summed over the 2 transitions within about 0.03 eV of the lowest. No transition at that point up to 3.0 eV higher has a mean Kane energy of 1 eV.", "Some polarisation reaches 1 per μm at 0.68 eV, and at 0.99 eV all of them do, a spread of 0.31 eV. The first polarisation lies at 44° from c and the last at 44° from c, 87° apart.", "Up to 8 eV, the mean ε₂, smoothed by 0.1 eV, has peaks of 10 at 0.9 eV and 2.1 at 3.9 eV.", "Light of 589 nm lies above the direct gap, so the index there is the real part of a complex one, which we haven't tested and which can change fast with the wavelength. The mean index rises by 0.0357 from 656 to 486 nm, for an Abbe number of 25.6, which doesn't count, since the crystal absorbs at or near those wavelengths.", "The mean indices, the absorption, its onsets and the efficiency are from n and k averaged over the three principal polarisations, whose permittivities are the eigenvalues of the complex tensor. The electronic permittivity is the mean of those eigenvalues in the static limit, and so needn't be the mean index squared. At 589 nm the three polarisations have indices of 1.70, 2.01 and 2.03, and coefficients 4πk/λ of 9.2, 2.4 and 9.9 per μm. The onsets that are given for single polarisations are for linear ones, which needn't be these. Where the polarisations differ much, a real film or powder can be far from their mean, depending on its grains' size and orientation.", "Sunlight (AM1.5G) offers 61.1 mA/cm² above the band gap of 0.68 eV, of which a film 500 nm thick on a mirror, with no reflection at its front, absorbs 61.1. With only the radiative loss of a perfect absorber with that gap, a film's efficiency would be 22.7%. That is as uncertain as the absorption near the edge.", "The shift exceeds the gap that it corrects, so the strength of the absorption near the edge is uncertain. Where that absorption is strong, the index is uncertain too, even at long wavelengths. In a magnet one shift for all transitions is crude, and those within an ion's own shell, which colour many such crystals, are missing. With Pa and Pu, spin–orbit coupling could lower the edge by anything from almost nothing to about 1.2 eV, and no value from this spectrum is corrected for that. If p, d or f levels of Pa and Pu form a band edge, spin–orbit coupling mixes them, which can brighten a weak or forbidden transition, though not one that parity forbids, and can shrink the spread between polarisations. r²SCAN+rVV10 misplaces the f levels of Pa and Pu, so the transitions from or to them are unreliable.", "The remaining notes are on the crystal's structure and ground state.", "The crystal's strongest bonds, judged by their lengths, formed layers before its relaxation, and now form a three-dimensional network.", "The magnetic order is undecided, since the runs disagree on how the lowest states rank.", "The magnetic order is in doubt, since the runs that ranked the orders may have filled the orbitals differently.", "Two rougher runs on one structure, from the same starting spins, ended 48 meV per atom apart, probably in different states of the electrons, so the differences between the crystal's magnetic orders are in doubt.", "r²SCAN puts the filled 5f levels of protactinium and plutonium too high and the empty ones too low, so the real gap may be much wider than r²SCAN's, as it was by 1.5 to 2 eV in our tests of three dioxides."]}, "run_times": {"this_property": ["HSE06 single point with band energies, 3 runs (14 atoms, 30 k-points, bands at 8 k-points, spin-polarised): 16 to 80 min each on 16 vCPUs (AMD EPYC), summing to 2.9 h.", "PBEsol+U single point, 2 runs (14 atoms, 8 k-points, spin-polarised): 1.7 to 3.0 min each on 4 vCPUs (AMD EPYC).", "PBEsol+U search for the lowest filling of the orbitals (14 atoms, 8 k-points, spin-polarised, light settings): 6.3 min on 4 vCPUs (AMD EPYC).", "HSE06 single point with band energies, with its SCF unconverged, 2 runs (14 atoms, 30 k-points, bands at 8 k-points, spin-polarised): 2.4 to 4.7 min each on 16 vCPUs.", "r²SCAN+rVV10 single point with independent-particle optics, 2 runs (14 atoms, 120 k-points, spin-polarised): 1.8 min (1 k-point for the optics, 67 empty bands) and 7.9 min (114 empty bands, k·p interpolation between the k-points) on 16 vCPUs (AMD EPYC).", "Together these used 51 vCPU-hours."]}}